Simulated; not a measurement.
{"formula": "Tl3CrSe4", "space_group": "I-43m", "property": "band gap", "method": {"name": "HSE06, without phonons or spin–orbit coupling", "program": "dft", "known_error": "In our tests HSE06 and r²SCAN disagreed on which magnets are half-metals, as on Co₂MnSi and Co₂FeSi, and we have no test of one spin's gap against measurement."}, "notes": ["HSE06 exaggerates a metal's splitting of the spins, and can make a half-metal of one that really has no such gap, or no moments.", "The calculation keeps the crystal's symmetry, so it could miss a gap that needs orbitals or charges to order, or atoms to pair.", "The remaining notes are on the crystal's structure and ground state.", "Without a U, r²SCAN+rVV10 can turn an insulating sulfide or selenide with moments into a metal, as r²SCAN did GaV₄S₈ in our tests, though most such metals had no gap in HSE06 either.", "r²SCAN+rVV10 can give a metal moments that are too large, or that the real one lacks, and can choose the wrong order."], "caution": "The crystal's structure or ground state is in some doubt; see the notes after the results.", "values": {"band_gap_eV": 0.0, "gap_of_one_spin_eV": 2.4}, "structure": {"cell": {"a": 7.663}, "sites": [["Tl", "6b", 0, 0.5, 0.5], ["Cr", "2a", 0, 0, 0], ["Se", "8c", 0.1708, 0.1708, 0.1708]], "relaxed_in": "r²SCAN+rVV10", "starting_structure": "a calculated one, made by putting other elements into a structure from the Materials Project or the Crystallography Open Database and relaxing it with the learned potential PET-OMat"}, "ground_state": {"method": "r²SCAN+rVV10", "program": "dft", "energy_above_hull_meV_per_atom": 90, "band_gap_eV": 0.0, "band_gap_with_spin_orbit_eV": 0.0, "magnetic_order": "ferromagnetic", "kind_of_order_is_decided_in_this_method": false}, "notes_on_the_results": {"notes": ["It is a half-metal in HSE06: the minority spin has a gap of 2.40 eV, with the Fermi level about 0.5 eV above the gap's lower edge.", "In r²SCAN+rVV10 it is a half-metal too.", "The remaining notes are on the crystal's structure and ground state.", "The magnetic order is undecided, since the lowest states are too close to rank with confidence."]}, "run_times": {"this_property": ["HSE06 single point with band energies (8 atoms, 4×4×4 k-mesh, bands at 2 k-points, spin-polarised): 31 s on 16 vCPUs (AMD EPYC).", "PBEsol+U single point, 4 runs (8 atoms, 3×3×3 k-mesh, spin-polarised): 6 to 14 s each on 4 vCPUs, summing to 41 s.", "PBEsol+U search for the lowest filling of the orbitals (8 atoms, 3×3×3 k-mesh, spin-polarised, light settings): 6 s on 4 vCPUs (AMD EPYC).", "HSE06 single point (8 atoms, 4×4×4 k-mesh, spin-polarised): 20 s on 16 vCPUs (AMD EPYC).", "Together these used 17 vCPU-minutes."]}}